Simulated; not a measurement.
{"formula": "SrCa3Br8", "space_group": "R-3m", "property": "Bader charges", "method": {"name": "r²SCAN+rVV10, with Bader's analysis of the density", "program": "our DFT code", "known_error": "In our tests on over 100 crystals, our DFT code's and VASP's mean charges of an element differed by 0.01 e in the median, and by about 0.3 e at most, in perchlorates, where our DFT code's match a calculation with all the electrons."}, "notes": ["A Bader charge is not an oxidation state: in a salt it's usually smaller, and in an alloy it also counts how the atoms share the space.", "Our own script averages the atoms' charges, and gives any maximum of the density on a bond between two like atoms of a non-metal or metalloid to those atoms.", "The remaining notes are on the crystal's structure and ground state.", "The gap of a halide in r²SCAN+rVV10 is typically 25 to 35% too narrow, by our tests."], "values": {"mean_charges_e": {"Sr": 1.58, "Ca": 1.57, "Br": -0.79}, "mean_basin_volumes_Å3": {"Sr": 19.2, "Ca": 13.9, "Br": 41.5}}, "structure": {"cell": {"a": 8.642, "c": 18.519}, "sites": [["Sr", "3a", 0, 0, 0], ["Ca", "9e", 0.5, 0, 0], ["Br", "6c", 0, 0, 0.2502], ["Br", "18h", 0.1599, 0.8401, 0.583]], "relaxed_in": "r²SCAN+rVV10", "starting_structure": "a calculated one from the Alexandria database"}, "ground_state": {"method": "r²SCAN+rVV10", "program": "our DFT code", "energy_above_hull_meV_per_atom": 20, "magnetic_order": "none"}, "run_times": {"this_property": ["Our DFT code, r²SCAN+rVV10 single point with Bader charges (12 atoms, 98 k-points): 37 s on 4 vCPUs (Intel Xeon)."]}}